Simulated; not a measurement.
{"formula": "BaCrO4", "space_group": "I4_1/a", "property": "effective masses", "method": {"name": "r²SCAN without spin–orbit coupling or phonons, as the bare bands' conductivity masses, averaged over each edge's carriers at 300 K", "program": "The DFT code and BoltzTraP2 26.3.1"}, "notes": ["A carrier's mass is the harmonic mean over directions.", "The distance to the next band is the least at one k-point, among the states within 0.1 eV of the edge.", "Coordinates of k are in the reciprocal axes of the conventional cell.", "The remaining notes are on the crystal's structure and ground state.", "In a chromate or an alkali metal's vanadate, the gap in r²SCAN can be too wide, as four were by 15 to 23% in our tests."], "caution": "Some of these results are doubtful; see the notes after them.", "values": {"electron_mass_mₑ": 4.0, "electron_masses_by_direction_mₑ": {"in the ab plane": 3.7, "along c": 4.5}, "electron_density_of_states_mass_mₑ": 5.0, "effective_density_of_conduction_states_at_300_K_per_cm3": 2.8e+20, "conduction_bottom_at": "Γ", "distance_to_the_next_conduction_band_eV": 0.01, "hole_mass_mₑ": 3.4, "hole_masses_by_direction_mₑ": {"in the ab plane": 3.1, "along c": 4.2}, "hole_density_of_states_mass_mₑ": 7.3, "effective_density_of_valence_states_at_300_K_per_cm3": 4.9e+20, "valence_top_at": "near k = (0.26, 0.07, 0)", "distance_to_the_next_valence_band_eV": 0.02}, "structure": {"origin_choice": 2, "cell": {"a": 5.33, "c": 13.216}, "sites": [["Ba", "4a", 0, 0.25, 0.125], ["Cr", "4b", 0, 0.25, 0.625], ["O", "16f", 0.0757, 0.0074, 0.6951]], "relaxed_in": "r²SCAN", "starting_structure": "a guess, made by putting other elements into a known structure and scaling its cell"}, "ground_state": {"method": "r²SCAN", "program": "dft", "energy_above_hull_meV_per_atom": 27, "magnetic_order": "none"}, "notes_on_the_results": {"notes": ["The remaining notes are on the crystal's structure and ground state.", "The crystal lies 27 meV per atom above another structure of this formula, one from the Materials Project in space group Pnma."], "on_the_method": {"known_error": "We have no test on bands as narrow as its electrons' and holes', whose masses depend strongly on the functional, and whose real carriers often hop as small polarons."}}, "run_times": {"this_property": ["r²SCAN single point with band energies, 3 runs (12 atoms, 75 k-points): from 5 s (bands at 1 k-point) to 10 s (bands at 44 k-points) on 4 vCPUs (Intel Xeon), summing to 24 s.", "r²SCAN single point with band energies, 4 runs (12 atoms, 75 k-points): from 9 s (bands at 276 k-points) to 15 s (bands at 320 k-points) on 16 vCPUs (Intel Xeon), summing to 46 s.", "BoltzTraP2, band interpolation and Boltzmann transport (12 atoms, 9 bands, 547 irreducible k-points): 22 s on 4 vCPUs (Intel Xeon).", "Together these used 15 vCPU-minutes."]}}